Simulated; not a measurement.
{"formula": "BaTi8O16", "space_group": "C2/c", "property": "band gap and magnetic moments under pressure", "method": {"name": "r²SCAN+U (U = 1.4 eV on Ti), from cells of slightly less and more volume with the shape and atoms relaxed, at 0 K", "program": "dft", "known_error": "In our tests of r²SCAN on nine mostly stiff crystals without moments, the gap's dE/d ln V was on average 1.0 eV from the measured one and its dE/dP 7 meV per GPa, though a soft crystal's error per GPa can be many times that, and those tests say nothing of a magnet's slopes."}, "notes": ["The remaining notes are on the crystal's structure and ground state.", "r²SCAN+U can choose the wrong magnetic order, or give one to a crystal that really has none.", "A U can give moments to a compound with one d electron that really has none, as it does the metal SrVO₃, and VO₂, whose ions really pair."], "values": {"gap_slope_with_pressure_meV_per_GPa": -12.2, "gap_slope_with_log_volume_eV": 1.57, "least_direct_gap_slope_with_log_volume_eV": null, "log_moment_slope_with_log_volume": -0.02, "hydrostatic_bulk_modulus_GPa": 129}, "structure": {"cell": {"a": 20.043, "b": 5.958, "c": 14.206, "beta": 133.7}, "sites": [["Ba", "4e", 0, 0.1285, 0.25], ["Ti", "8f", 0.0867, 0.3678, 0.0758], ["Ti", "8f", 0.0937, 0.1208, 0.5907], ["Ti", "8f", 0.2311, 0.3754, 0.8902], ["Ti", "8f", 0.2442, 0.1246, 0.3981], ["O", "8f", 0.0234, 0.1273, 0.9493], ["O", "8f", 0.0251, 0.378, 0.4537], ["O", "8f", 0.1421, 0.1386, 0.2143], ["O", "8f", 0.1473, 0.3877, 0.7112], ["O", "8f", 0.1791, 0.3727, 0.4091], ["O", "8f", 0.1801, 0.1222, 0.9072], ["O", "8f", 0.1903, 0.1223, 0.5872], ["O", "8f", 0.1928, 0.371, 0.0934]], "relaxed_in": "r²SCAN+U (U = 1.4 eV on Ti)", "starting_structure": "a calculated one from the Materials Project"}, "ground_state": {"method": "r²SCAN+U", "program": "dft", "energy_above_hull_meV_per_atom": 3, "band_gap_eV": 0.63, "magnetic_order": "antiferromagnetic"}, "notes_on_the_results": {"notes": ["With 2% less and more volume (steps of 0.02 in ln V), and the shape and atoms relaxed, in the same magnetic order, the pressure changes by +2.52 and −2.63 GPa, which is a bulk modulus of 129 GPa. Each 1% of volume changes a by 0.83%, b by 0.25% and c by 0.61%, and the angles too.", "The r²SCAN+U gap changes by −30 meV when squeezed and by +33 meV when stretched, so dE/d ln V is 1.57 eV and dE/dP is −12.2 meV per GPa.", "The least direct gap is given no slope, since the cell folds the bands of a smaller one.", "The integral of the spin density's size, which is 0.08 μB per atom, changes by +0.13% when squeezed and by +0.04% when stretched, so d ln m/d ln V is −0.02.", "The remaining notes are on the crystal's structure and ground state.", "The crystal's relaxation began in space group C2 with 50 atoms in the primitive cell, and ended within 0.03 Å of the higher symmetry of space group C2/c."]}, "run_times": {"this_property": ["r²SCAN+U relaxation in a fixed cell (100 atoms, 36 k-points, spin-polarised, 1 step): 7.8 min on 16 vCPUs (AMD EPYC).", "r²SCAN+U relaxation in a fixed cell, 10 runs (100 atoms, 36 k-points, spin-polarised): from 17 min (7 steps) to 34 min (12 steps) on 32 vCPUs (AMD EPYC), summing to 4.2 h.", "r²SCAN+U single point with band energies, 3 runs (100 atoms, 36 k-points, bands at 43 k-points, spin-polarised): 4.7 to 11 min each on 16 vCPUs (AMD EPYC), summing to 24 min.", "Together these used 143 vCPU-hours."]}}